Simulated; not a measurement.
{"formula": "VAlB4", "space_group": "P6/mmm", "property": "altermagnetism and spin splitting", "method": {"name": "r²SCAN", "program": "dft", "known_error": "Its classing of a given order agreed with a second analysis for all 137 antiferromagnets in our tests, so it is as sure as the calculated order and structure."}, "caution": "The crystal's structure or ground state is in some doubt; see the notes after the results.", "structure": {"cell": {"a": 2.951, "c": 6.489}, "sites": [["V", "1a", 0, 0, 0], ["Al", "1b", 0, 0, 0.5], ["B", "4h", "1/3", "2/3", 0.2484]], "relaxed_in": "r²SCAN", "starting_structure": "a calculated one from the Open Quantum Materials Database"}, "values": {"is_altermagnet": false, "largest_spin_moment_within_a_sphere_μB": 0.66}, "ground_state": {"method": "r²SCAN", "program": "dft", "energy_above_hull_meV_per_atom": 39, "magnetic_order": "antiferromagnetic"}, "notes_on_the_results": {"notes": ["In the calculated order, spins are opposed in 2/3 of the V–V pairs at 2.95 Å. The real crystal's pattern can be another.", "It isn't an altermagnet, since a translation takes one spin's atoms to the other's, which makes the two spins' bands the same at every k-point. None of the orders that were searched is one.", "The remaining notes are on the crystal's structure and ground state.", "Another structure of this formula, one from Alexandria in space group Immm, lies 17 meV per atom below the crystal.", "Only some starts reach its moments, and DFT often gives such a metal moments that the real one lacks, so this one's may not be real."]}}